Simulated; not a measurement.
{"formula": "LiNpHfS4", "space_group": "Imma", "property": "magnetic ground state among collinear orders", "method": {"name": "r²SCAN", "program": "dft", "known_error": "On compounds of Ce, Yb and the actinides in our tests, it told rightly whether a magnet has a net moment or is an antiferromagnet in 29 of 41, and gave moments to 30 of 43 that have no magnetic order."}, "notes": ["The moments are spins alone, and a site's is that within a sphere whose radius is about 0.4 of its atom's shortest bond.", "The values with spin–orbit coupling rest on a further run, with no atom moved and the spins started along c. All the others leave it out. A small change in an actinide's spin doesn't show that the coupling matters little.", "The polarisation is averaged over about 0.1 eV.", "A partly filled 5f shell has several states in r²SCAN, and a calculation can end in one that is up to 0.1 eV per atom above the lowest, with another gap and another ranking of the magnetic orders.", "The moments on neptunium are the spins alone, without the orbital moment, which opposes the spin and is usually as large or larger. The real moments on neptunium, and their order, may be quite different, or they may vanish.", "r²SCAN can give a metal moments that are too large, or that the real one lacks, and can choose the wrong order."], "caution": "Some of these results are doubtful; see the notes after them.", "values": {"magnetic_order": "ferromagnetic", "kind_of_order_is_decided_in_this_method": false, "net_moment_μB_per_formula_unit": 4.0, "magnetisation_T": 0.28, "site_moments_μB": {"Np": 3.57, "Hf": 0.05}, "spin_polarisation_at_fermi_level_percent": 86, "with_spin_orbit": {"sizes_of_spin_moments_μB": {"Np": 3.42}, "net_spin_moment_μB_per_formula_unit": 3.87}, "without_it_on_the_same_k_points": {"sizes_of_spin_moments_μB": {"Np": 3.57}, "net_spin_moment_μB_per_formula_unit": 4.0}, "list_of_orders": [{"order": "spins opposed in none of the Np–Np pairs at 4.05 Å, half at 6.68 Å and all at 7.49 Å", "energy_meV_per_magnetic_atom": -0.1}, {"order": "spins opposed in none of the Np–Np pairs at 4.05 Å, all at 6.68 Å and none at 7.49 Å", "energy_meV_per_magnetic_atom": 0.0}, {"order": "parallel spins", "energy_meV_per_magnetic_atom": 0}, {"order": "spins opposed in all of the Np–Np pairs at 4.05 Å, none at 6.68 Å and none at 7.49 Å", "energy_meV_per_magnetic_atom": 0.8}]}, "structure": {"cell": {"a": 7.489, "b": 8.093, "c": 11.068}, "sites": [["Li", "4e", 0, 0.25, 0.6222], ["Np", "4a", 0, 0, 0], ["Hf", "4c", 0.25, 0.25, 0.25], ["S", "8h", 0, 0.0305, 0.2519], ["S", "8i", 0.2509, 0.25, 0.0206]], "relaxed_in": "r²SCAN", "starting_structure": "a calculated one from the Alexandria database"}, "ground_state": {"method": "r²SCAN", "program": "dft", "energy_above_hull_meV_per_atom": 35}, "notes_on_the_results": {"notes": ["By their coarse meshes of k-points, the list's energies can be several meV off.", "The magnetic order is undecided, since the lowest states are too close to rank with confidence. One of them has opposed spins and no net moment, and the values are for another.", "No state is clearly lower than this one, of those found from eight collinear starts. The list's distances and energies, per Np, are from rougher runs with fewer k-points, on the structure relaxed from parallel spins. With the full k-points, and relaxed only where that promised a gain, the best other state lies 0.3 meV per Np lower. That is so slight that parallel spins are shown by convention. The list leaves out further states, from +1.0 up.", "The minority spin has a gap of 2.10 eV, with the Fermi level within 0.05 eV of its upper edge. r²SCAN puts the filled 5f levels of neptunium too high and the empty ones too low, which can close a gap, and then makes its magnetic order and spin polarisation unreliable.", "The ground state's bands, in r²SCAN, touch or overlap only slightly, and that functional can close a real gap.", "Spin–orbit coupling takes the ground state's density of states at the Fermi level from 0.04 to 0.07 per eV per atom."]}}